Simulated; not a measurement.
{"formula": "LiAgHfSe3", "space_group": "P2_1/m", "property": "band gap", "method": {"name": "HSE06, without phonons or spin–orbit coupling, but for the values that name the coupling", "program": "dft", "known_error": "In our tests on nine compounds of Cu with an early transition metal, HSE06 was usually too wide, by 0.3 eV on average, and in two such oxides of Ag it was within 0.25."}, "notes": ["HSE06's band edges were sought on its k-mesh, at points where the ground state's bands lie at or near their edges, and where its own levels pointed to a narrower gap. So a place that symmetry doesn't fix is usually taken from those bands, and is only rough.", "The change that spin–orbit coupling makes to the gap is from HSE06 made self-consistent with it.", "Coordinates of k are in the reciprocal axes of the conventional cell."], "structure": {"cell": {"a": 8.063, "b": 3.836, "c": 9.074, "beta": 101.39}, "sites": [["Li", "2e", 0.1392, 0.25, 0.1408], ["Ag", "2e", 0.446, 0.25, 0.8911], ["Hf", "2e", 0.8194, 0.25, 0.3417], ["Se", "2e", 0.383, 0.25, 0.6057], ["Se", "2e", 0.7792, 0.25, 0.0403], ["Se", "2e", 0.9347, 0.25, 0.6521]], "relaxed_in": "r²SCAN", "starting_structure": "a calculated one from the Open Quantum Materials Database"}, "values": {"band_gap_eV": 1.8, "gap_type": "indirect, but nearly direct", "valence_top_at": "near k = (0.2, 0, −0.3)", "conduction_bottom_at": "zone-boundary point k = (0, 0, 0.5)", "least_direct_gap_eV": 1.81, "least_direct_gap_at": "Γ", "band_gap_with_spin_orbit_eV": 1.72, "least_direct_gap_with_spin_orbit_eV": 1.74}, "ground_state": {"method": "r²SCAN", "program": "dft", "energy_above_hull_meV_per_atom": 59, "band_gap_eV": 1.36, "band_gap_with_spin_orbit_eV": 1.31, "magnetic_order": "none"}, "notes_on_the_results": {"notes": ["At their nearest, the two edges' k-points lie 0.23 Å⁻¹ apart."]}, "run_times": {"this_property": ["HSE06 single point with band energies, 2 runs (12 atoms): 15 s (18 k-points, bands at 2 k-points) and 27 s (70 k-points, bands at 4 k-points) on 16 vCPUs.", "HSE06+SOC single point with band energies (12 atoms, 18 k-points, bands at 2 k-points): 97 s on 32 vCPUs (Intel Xeon).", "Together these used 63 vCPU-minutes."]}}